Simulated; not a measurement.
{"formula": "NaCdGaF6", "space_group": "P-31c", "property": "Bader charges", "method": {"name": "r²SCAN, with Bader's analysis of the density", "program": "our DFT code", "known_error": "In our tests on over 100 crystals, our DFT code's and VASP's mean charges of an element differed by 0.01 e in the median, and by about 0.3 e at most, in perchlorates, where our DFT code's match a calculation with all the electrons."}, "notes": ["A Bader charge is not an oxidation state: in a salt it's usually smaller, and in an alloy it also counts how the atoms share the space.", "Our own script averages the atoms' charges, and gives any maximum of the density on a bond between two like atoms of a non-metal or metalloid to those atoms.", "The remaining notes are on the crystal's structure and ground state.", "The gap of a halide in r²SCAN is typically 25 to 35% too narrow, by our tests."], "values": {"mean_charges_e": {"Na": 0.9, "Cd": 1.56, "Ga": 2.2, "F": -0.78}, "mean_basin_volumes_Å3": {"Na": 7.7, "Cd": 14.7, "Ga": 6.5, "F": 14.5}}, "structure": {"cell": {"a": 5.397, "c": 9.189}, "sites": [["Na", "2c", "1/3", "2/3", 0.25], ["Cd", "2b", 0, 0, 0], ["Ga", "2d", "2/3", "1/3", 0.25], ["F", "12i", 0.0481, 0.3712, 0.6336]], "relaxed_in": "r²SCAN", "starting_structure": "a calculated one from the Alexandria database"}, "ground_state": {"method": "r²SCAN", "program": "our DFT code", "energy_above_hull_meV_per_atom": 12, "magnetic_order": "none"}, "run_times": {"this_property": ["Our DFT code, r²SCAN single point with Bader charges (18 atoms, 196 k-points): 28 s on 4 vCPUs (Intel Xeon)."]}}